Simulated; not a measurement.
{"formula": "CeCu2Sn2", "space_group": "P4/nmm", "property": "relaxed structure and formation energy", "method": {"name": "r²SCAN", "program": "dft", "known_error": "On alloys and other crystals with few anions or none in our tests, it missed measured formation enthalpies by 0.05 eV per atom and volumes by 1.5% on average."}, "notes": ["A learned potential took the relaxation's first steps, and DFT finished it. No distortion of lower symmetry was looked for, except any that an order of spins or orbitals brings, so the crystal may be unstable against one.", "The values with spin–orbit coupling rest on a further run, with no atom moved and the spins started along c. All the others leave it out.", "The hull is built from a list of measured and predicted phases of these elements, in the same method. Most of those were relaxed by a learned potential and then loosely by DFT, which in a few left the potential's cell as it was.", "In our tests the cohesive energies of 22 transition metals missed by 0.4 eV per atom on average, and a compound carries its elements' errors in proportion.", "The states at the Fermi level are averaged over about 0.1 eV.", "A label such as Cu1 counts that element's sites, in the structure's order.", "The formation energy is relative to fcc Ce, fcc Cu and grey Sn.", "r²SCAN leaves the 4f electron of trivalent Ce at the Fermi level, which can make an insulator a metal. A partly filled 4f shell has several states in r²SCAN, and a calculation can end in one that is up to 0.1 eV per atom above the lowest. r²SCAN puts grey tin, the reference for Sn, about 0.1 eV per atom too far below white tin, the metal (against the real difference in Mehl et al., arXiv:2010.07168). So a metal's formation energy can be about 0.1 eV too high for each Sn atom, as our fit to measured intermetallics also finds, with a wide scatter. That changes its energy above the hull only where elemental Sn is a competing phase.", "r²SCAN can give a metal moments that are too large, or that the real one lacks, and can choose the wrong order.", "The moment on Ce is the spin alone, without the orbital moment, which opposes the spin and is usually larger."], "caution": "Some of these results are doubtful; see the notes after them.", "structure": {"origin_choice": 2, "cell": {"a": 4.487, "c": 10.491}, "sites": [["Ce", "2c", 0.25, 0.25, 0.2391], ["Cu", "2a", 0.75, 0.25, 0], ["Cu", "2c", 0.25, 0.25, 0.6335], ["Sn", "2b", 0.75, 0.25, 0.5], ["Sn", "2c", 0.25, 0.25, 0.8744]], "relaxed_in": "r²SCAN", "before_relaxation": {"source": "a calculated one from the Materials Project", "space_group": "P4/nmm", "origin_choice": 2, "cell": {"a": 4.468, "c": 10.572}, "sites": [["Ce", "2c", 0.25, 0.25, 0.2391], ["Cu", "2a", 0.75, 0.25, 0], ["Cu", "2c", 0.25, 0.25, 0.6352], ["Sn", "2b", 0.75, 0.25, 0.5], ["Sn", "2c", 0.25, 0.25, 0.8742]]}}, "values": {"formation_energy_eV_per_atom": -0.442, "energy_above_hull_meV_per_atom": 0, "cohesive_energy_eV_per_atom": 4.1, "band_gap_eV": 0.0, "states_at_fermi_level_per_eV_per_atom": 0.46, "unenhanced_sommerfeld_coefficient_mJ_per_K2_per_mol_of_atoms": 1.09, "density_g_per_cm3": 7.93, "volume_Å3_per_atom": 21.12, "magnetic_order": "antiferromagnetic", "kind_of_order_is_decided_in_this_method": true, "net_moment_μB_per_formula_unit": 0.0, "formation_energy_with_spin_orbit_eV_per_atom": -0.438, "band_gap_with_spin_orbit_eV": 0.0, "states_at_fermi_level_with_spin_orbit_per_eV_per_atom": 0.41, "dimensions_of_bonding": 3, "is_polar": false, "nearest_neighbours_Å": {"Cu–Sn": 2.53, "Ce–Cu": 3.36}, "neighbours": {"Ce": "8 Cu (4 at 3.36 and 4 at 3.44 Å) and 8 Sn (4 at 3.39 and 4 at 3.54 Å) [1 more Sn at 3.83 Å]", "Cu1": "4 Sn at 2.60 Å, 4 Cu at 3.17 Å and 4 Ce at 3.36 Å", "Cu2": "5 Sn (1 at 2.53 and 4 at 2.64 Å) and 4 Ce at 3.44 Å", "Sn1": "4 Cu at 2.64 Å, 4 Sn at 3.17 Å and 4 Ce at 3.54 Å [distorted cuboctahedron]", "Sn2": "5 Cu (1 at 2.53 and 4 at 2.60 Å) and 4 Ce at 3.39 Å [1 more Ce at 3.83 Å]"}, "lowest_mixture_of_other_formulas": [{"formula": "Ce2CuSn4", "space_group": "Amm2", "share_of_atoms": 0.7, "formation_energy_eV_per_atom": -0.592, "structure_is_by_analogy": true}, {"formula": "Cu", "share_of_atoms": 0.3}], "energy_above_that_mixture_meV_per_atom": -28}, "notes_on_the_results": {"notes": ["Learned potentials relaxed some other structures of this formula and put them higher, and DFT didn't calculate them, so one may still be lower. The nearest is in space group I4/mmm, and is estimated to lie about 35 meV per atom higher.", "The relaxed crystal is itself among the listed phases, one from the Materials Project, and the Materials Project or the COD lists a sample in its space group."]}, "run_times": {"relaxation_and_ground_state": ["r²SCAN single point, 5 runs (10 atoms): from 29 s (75 k-points, spin-polarised) to 3.6 min (216 k-points, spin-polarised, light settings) on 4 vCPUs (AMD EPYC), summing to 8.9 min.", "r²SCAN single point, 6 runs (spin-polarised): from 39 s (20 atoms, 100 k-points, light settings) to 2.1 min (20 atoms, 108 k-points, light settings) on 16 vCPUs (AMD EPYC), summing to 8.1 min.", "r²SCAN relaxation (10 atoms, 196 k-points, spin-polarised, 6 steps): 81 s on 16 vCPUs (AMD EPYC).", "r²SCAN single point with band energies (20 atoms, 216 k-points, bands at 107 k-points, spin-polarised): 2.6 min on 16 vCPUs (AMD EPYC).", "r²SCAN single point with density of states (20 atoms, 75 k-points, 600-point k-mesh for the density of states, spin-polarised): 88 s on 16 vCPUs (AMD EPYC).", "r²SCAN+SOC single point with density of states (20 atoms, 75 k-points, 600-point k-mesh for the density of states): 35 min on 32 vCPUs (Intel Xeon).", "Together these used 23 vCPU-hours."]}}